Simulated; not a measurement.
{"formula": "NiCl2", "space_group": "R-3m", "property": "relaxed structure and ground state", "method": {"name": "r²SCANh", "program": "dft", "in_general": "The crystal is relaxed with density functional theory in a plane-wave PAW code, using r²SCANh, a hybrid of r²SCAN with a tenth of exact exchange, with spin. DFT starts from a learned potential's guess (PET-MAD or PET-OMat) where that lies near the starting structure, and from the starting structure too where the guess goes far. A few collinear magnetic orders are tried wherever a moment survives, and the relaxation keeps the starting symmetry unless such an order lowers it. All this is at 0 K, for perfectly ordered crystals, without zero-point energy, spin–orbit coupling, a Hubbard U or long-range dispersion forces. Here r²SCAN relaxes each crystal first and searches its magnetic orders. r²SCANh then relaxes it again on a coarser k-mesh, and its energy is corrected to the usual mesh by the change that r²SCAN shows between the two. That leaves an error of about 2 meV per atom in an insulator, and up to 20 in a metal. Where both functionals give a crystal no moments and a gap of over 0.15 eV, and r²SCAN shows that the coarser mesh displaces its structure, that is corrected in the same way.", "caveats": ["Elemental Ni's magnetic order and energy are in doubt, since its d orbitals have several states. In our tests in HSE06, a ferromagnet of lower symmetry lay 0.05 eV per atom below the cubic one that was compared."]}, "notes": ["Elemental Ni's magnetic order and energy are in doubt, since its d orbitals have several states. In our tests in HSE06, a ferromagnet of lower symmetry lay 0.05 eV per atom below the cubic one that was compared."], "structure": {"cell": {"a": 3.475, "c": 18.04}, "sites": [["Ni", "3a", 0, 0, 0], ["Cl", "6c", 0, 0, 0.2602]], "relaxed_in": "r²SCANh", "starting_structure": "a measured one from the Crystallography Open Database", "before_relaxation": {"space_group": "R-3m", "cell": {"a": 3.483, "c": 17.4}, "sites": [["Ni", "3a", 0, 0, 0], ["Cl", "6c", 0, 0, 0.2551]]}}, "values": {"volume_Å3_per_atom": 20.96, "density_g_per_cm3": 3.42, "formation_energy_eV_per_atom": -1.286, "band_gap_eV": 3.8, "least_direct_gap_eV": 3.94, "magnetic_order": "antiferromagnetic", "net_spin_moment_μB_per_formula_unit": 0.0, "largest_atomic_spin_moment_μB": 1.66}, "measured": ["Measured at an unlisted temperature: a = 3.483 Å and c = 17.400 Å (Ferrari et al., Acta Crystallographica 16, 846, 1963; COD 2310380). The relaxed volume is 3.2% larger. In the measured cell, the relaxed fractional coordinates put every atom within 0.09 Å of its measured place."], "notes_on_the_results": {"notes": ["Relaxed NiCl₂: space group R-3m, 3 atoms in the primitive cell, 20.96 Å³ per atom, 3.42 g/cm³", "Neighbours: Ni has 6 Cl at 2.40 Å [NiCl₆ octahedron]. Cl has 3 Ni at 2.40 Å. The shortest Ni–Ni distance is 3.47 Å.", "The strongest bonds, judged by their lengths, form layers, and the shortest contact between those is Cl–Cl at 3.92 Å.", "Formation energy: −1.286 eV per atom, from ferromagnetic fcc Ni (space group Fm-3m) and Cl₂ molecules.", "Magnetism: antiferromagnetic, with no net moment. Spins are parallel out to 6.02 Å, and opposed in all of the Ni–Ni pairs at 6.34 Å and in none at 6.95 Å. The spins form alternating (001) layers, 6.0 Å apart. The moments within atomic spheres, whose radii are about 0.4 of each atom's shortest bond and so grow with it, are Ni ±1.66, Cl ±0.15 μB. r²SCAN searched the magnetic orders from nine collinear starts, and its best with opposed spins was then relaxed in r²SCANh, as were parallel spins. In r²SCANh it lies 0.5 meV per Ni below them, which is too little to rank them. In r²SCAN itself, the best order with opposed spins lies 0.9 meV per Ni below parallel spins.", "r²SCAN had relaxed the crystal to 20.82 Å³ per atom.", "Band gap (r²SCANh): 3.80 eV, indirect. The least direct gap is 3.94 eV. That is in the zone of the magnetic cell, which is twice as large as the crystal's primitive cell and folds its bands. On this structure r²SCAN's gap is 2.37 eV, and its least direct gap is 2.54 eV."]}, "run_times": {"this_calculation": ["r²SCAN single point, 17 runs: from 2 s (3 atoms, 108 k-points, light settings) to 16 s (12 atoms, 64 k-points, spin-polarised, light settings) on 4 vCPUs, summing to 95 s.", "r²SCAN relaxation, 2 runs (3 atoms, spin-polarised): 14 s (578 k-points, 2 steps) and 22 s (196 k-points, 10 steps) on 4 vCPUs (AMD EPYC).", "r²SCAN relaxation (6 atoms, 289 k-points, spin-polarised, 5 steps): 14 s on 16 vCPUs (AMD EPYC).", "r²SCANh single point, 4 runs (spin-polarised): from 20 s (6 atoms, 49 k-points) to 34 s (3 atoms, 98 k-points) on 16 vCPUs, summing to 1.7 min.", "PBEsol+U single point, 2 runs (spin-polarised): 2 s (6 atoms, 25 k-points) and 2 s (3 atoms, 49 k-points) on 4 vCPUs.", "r²SCANh relaxation, 2 runs (spin-polarised, 4 steps): 43 s (3 atoms, 98 k-points) and 65 s (6 atoms, 49 k-points) on 16 vCPUs (AMD EPYC).", "r²SCAN single point with band energies, 3 runs (6 atoms, 289 k-points, spin-polarised): from 12 s (bands at 11 k-points) to 29 s (bands at 60 k-points) on 4 vCPUs (AMD EPYC), summing to 58 s.", "r²SCANh single point with band energies (6 atoms, 64 k-points, bands at 7 k-points, spin-polarised): 42 s on 16 vCPUs (AMD EPYC).", "Together these used 84 vCPU-minutes."]}}